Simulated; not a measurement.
{"formula": "WOCl4", "space_group": "I4", "property": "the electronic and static permittivities, Born charges and optical vibrations at Γ", "method": {"name": "the dielectric response, starting from the crystal as relaxed in r²SCAN", "program": "our DFT code", "run_in": "r²SCAN", "as_run": ["Our DFT code calculated the response to a field and the vibrations at Γ by perturbation theory in r²SCAN, for the relaxed crystal."], "by_quantity": ["birefringence: r²SCAN, of the electrons alone, at long wavelengths; in size", "refractive index: r²SCAN, of the electrons alone, at long wavelengths"], "in_general": "Perturbation theory gives the electronic permittivity and, except in most magnets, the Born charges. Where it can't take the ground state's functional, another stands in. Harmonic vibrations give the ions' part. Against measurements, r²SCAN's electronic permittivity was typically 5% off (HSE06's 2%), at worst 31% high or 66% low, and the top frequency 3%. Across 120 crystals, r²SCAN's static permittivity was typically 4% off below 20, and 21% above. Our DFT code gives the electrons' response and force constants. A repeat uses VASP. Our own scripts take slopes where runs give only forces or Berry phases, impose symmetry and sum rules, find the modes, and apply Gonze and Lee's formulas."}, "notes": ["Our DFT code calculated the response to a field and the vibrations at Γ by perturbation theory in r²SCAN, for the relaxed crystal."], "values": {"electronic_permittivity": 3.62, "static_permittivity": 5.0, "refractive_index": 1.904, "birefringence": 0.059, "lowest_optical_vibration_at_Γ_in_cm⁻¹": 61, "highest_vibration_at_Γ_without_the_longitudinal_shift_in_cm⁻¹": 832, "highest_vibration_at_Γ_with_the_longitudinal_shift_in_cm⁻¹": 922}, "structure": {"cell": {"a": 8.779, "c": 3.931}, "sites": [["W", "2a", 0, 0, 0], ["O", "2a", 0, 0, 0.4391], ["Cl", "8c", 0.0658, 0.7495, 0.9231]], "relaxed_in": "r²SCAN", "starting_structure": "a measured one from the Crystallography Open Database"}, "notes_on_the_results": {"notes": ["Electronic permittivity ε∞, with the ions held: 3.70 in the plane of a and b and 3.47 along c, with a mean of 3.62. Well below the gap and above the vibrations, the mean gives a refractive index of 1.904, and the birefringence is 0.059, with the lower index for a field along c.", "Born charges in e, as means over directions: W +5.59, O −2.00 (principal values −4.91, −0.55 and −0.55), Cl −0.90 (principal values −1.99, −0.42 and −0.28). For a shift and a field along c they are +6.11, −4.91 and −0.30.", "Static permittivity, with the ions free and the cell held: 5.19 in the plane of a and b and 4.73 along c, with a mean of 5.04. Of the 1.41 that the ions add to the mean, 0.38 comes from the vibration at 338 cm⁻¹ (kinetic energy 68% O, 21% W and 11% Cl), 0.29 from that at 362 cm⁻¹ (70% Cl and 22% O) and 0.27 from that at 140 cm⁻¹ (84% Cl and 13% W). The polar vibrations' mean frequency, weighted by what each adds and taken over inverse squares, is 233 cm⁻¹. That leaves out those under 140 cm⁻¹, which together add only 0.05.", "Optical vibrations at Γ, without the longitudinal shift, in cm⁻¹: 61*, 105, 125* (×2), 140* (×2), 168*, 214, 325, 338* (×2), 362* (×2), 394*, 832*. Those marked * are infrared-active. The lowest one's kinetic energy is 100% Cl, and the highest one's 94% O. With the field that a long polar wave brings, the highest frequency in any direction is 922 cm⁻¹."]}, "run_times": {"this_calculation": ["Our DFT code, r²SCAN DFPT Γ-point phonons, permittivity and Born charges with their ground state (6 atoms, 160 k-points, further k-points of its own for the field's response): 14 s on 16 vCPUs (AMD EPYC)."]}}